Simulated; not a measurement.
{"formula": "Ti3SnO8", "space_group": "P2", "property": "surface energy and band edges", "of": {"face": "(1 1 0)", "terminations": ["2 O, with TiSn at 0.19 Å beneath it as cut", "2 O, with 2 Ti at 0.23 Å beneath it as cut"]}, "method": {"name": "r²SCAN on a slab", "program": "dft"}, "notes": ["The cut breaks 16.7 Ti–O (1.94 to 2.16 Å) and 5.6 Sn–O (2.04 to 2.11 Å) bonds per nm², for the two new faces together.", "The slab's two sides differ, so its energy and stress are their means, and any pair of numbers is in the order of the terminations.", "The slab is bare and stoichiometric. A learned potential (PET-OMat) chose its cut.", "The values leave out spin–orbit coupling.", "The remaining notes are on the crystal's structure and ground state.", "The gap in r²SCAN is typically 20 to 30% too narrow, by our tests."], "caution": "Some of these results are doubtful; see the notes after them.", "values": {"mean_surface_energy_J_per_m2": null, "ionisation_energy_eV": null, "electron_affinity_eV": null}, "structure": {"cell": {"a": 4.599, "b": 5.589, "c": 4.97, "beta": 90.49}, "sites": [["Ti", "1a", 0, 0, 0], ["Ti", "1b", 0, 0.658, 0.5], ["Ti", "1c", 0.5, 0.5131, 0], ["Sn", "1d", 0.5, 0.1578, 0.5], ["O", "2e", 0.2188, 0.9296, 0.6772], ["O", "2e", 0.2324, 0.7054, 0.175], ["O", "2e", 0.2651, 0.2091, 0.155], ["O", "2e", 0.2694, 0.4453, 0.6739]], "relaxed_in": "r²SCAN", "starting_structure": "a calculated one from the Alexandria database", "slab": {"atoms": 60, "thickness_A": 17.8, "surface_cell": {"a": 4.97, "b": 7.24, "gamma": 89.7}}}, "ground_state": {"method": "r²SCAN", "program": "dft", "energy_above_hull_meV_per_atom": 23, "magnetic_order": "none"}, "notes_on_the_results": {"notes": ["As cut, the slab has an electric field inside, from a polar cut or from charge that passes between its sides, and it wasn't relaxed. Another termination of this face needn't have one. Such a field tilts a slab's levels, and makes its energy depend on its thickness. So its figures are unreliable, and none is given as a value."], "on_the_method": {"known_error": "None applies, since it gives no value."}}, "run_times": {"this_property": ["The learned potential PET-OMat, first guess at the structure, which DFT may not use (12 atoms): 7 s on 4 vCPUs (Intel Xeon).", "The learned potential PET-OMat, screening and relaxations of candidate slabs, 5 runs (at most 128 atoms): from 84 s (1 face) to 8.1 min (13 faces) on 16 vCPUs, summing to 15 min.", "r²SCAN single point, 17 runs: from 16 s (36 atoms, 25 k-points, cell with vacuum) to 3.7 min (72 atoms, 72 k-points, cell with vacuum) on 16 vCPUs (AMD EPYC), summing to 17 min.", "r²SCAN single point, 7 runs: from 11 s (12 atoms, 100 k-points) to 38 s (12 atoms, 81 k-points) on 4 vCPUs, summing to 2.6 min.", "r²SCAN relaxation in a fixed cell, 4 runs (12 k-points, cell with vacuum): from 13 s (36 atoms, 5 steps) to 47 s (60 atoms, 7 steps) on 16 vCPUs (AMD EPYC), summing to 2.2 min.", "r²SCAN single point with band energies, 2 runs (60 atoms, 20 k-points, bands at 38 k-points, cell with vacuum): 81 s each on 16 vCPUs (AMD EPYC).", "r²SCAN single point with band energies, 2 runs (12 atoms, bands at 1 k-point): 9 s (54 k-points) and 12 s (72 k-points) on 4 vCPUs (AMD EPYC).", "HSE06 single point with band energies (12 atoms, 72 k-points, bands at 2 k-points): 22 s on 16 vCPUs (AMD EPYC).", "HSE06 single point, 2 runs (36 atoms, 9 k-points, cell with vacuum): 9.2 to 10 min each on 16 vCPUs (AMD EPYC).", "Together these used 15 vCPU-hours.", "These runs were for 6 cuts of its faces together."]}}